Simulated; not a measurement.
{"formula": "HgCd2Se3", "space_group": "Cc", "property": "point defect", "of": {"defect": "interstitial H"}, "method": {"name": "HSE06 supercell at one k-point, with the atoms held where r²SCAN+rVV10 left them after a search in PBEsol, and corrected for its size", "program": "VASP 6.6.1, with our DFT code for the band gap and the permittivities, and pydefect 0.10.1 for the correction", "known_error": "Hydrogen's levels were 0.09 eV from measured ones on average in eight semiconductors."}, "notes": ["Charges from +1 to −1 were calculated, in a supercell of 48 atoms whose images lie 11.4 Å apart. There, at one mean-value k-point, away from Γ, VASP relaxed eleven defect structures with PBEsol, and then, with r²SCAN+rVV10, the best at each charge that the defect held. A relaxation stops, often at its first step in the second functional, once it is predicted to gain under 4 meV more in the first or 8 meV in the second, and that gain is counted. One that runs out of steps may have up to 50 meV left. The size correction (after Kumagai and Oba) uses a static permittivity of 12.6 to 13.7 by axis, from our DFT code's perturbation theory with r²SCAN. That functional gives this crystal a direct gap of only 0.48 eV, so the permittivity is a rough one, from a coarse k-mesh that avoids the points of high symmetry.", "Only its likeliest places were calculated, so a lower one may have been missed. Only the nearest neighbours are listed, so longer bonds may be left out.", "A shallow level's depth isn't the hybrid's own, since the model takes its mass and permittivity from the study in r²SCAN.", "The remaining notes are on the crystal's structure and ground state.", "With spin–orbit coupling a gap in r²SCAN+rVV10 is usually too narrow, so it needn't be nearer the real one than the gap without."], "caution": "Some of these results are doubtful; see the notes after them.", "structure": {"cell": {"a": 7.488, "b": 12.97, "c": 7.495, "beta": 109.52}, "sites": [["Hg", "4a", 0, 0.0839, 0], ["Cd", "4a", 0.0005, 0.25, 0.5007], ["Cd", "4a", 0.4986, 0.083, 0.5007], ["Se", "4a", 0.3732, 0.4159, 0.1234], ["Se", "4a", 0.3744, 0.2486, 0.627], ["Se", "4a", 0.3773, 0.0836, 0.127]], "relaxed_in": "r²SCAN+rVV10", "starting_structure": "a calculated one from the Alexandria database"}, "values": {"host_band_gap_eV": 0.94, "stable_charges": [1, 0], "transition_levels": [{"charges": "+1/0", "above_valence_band_eV": 0.94, "below_conduction_band_eV": 0.0, "kind": "shallow donor"}]}, "ground_state": {"method": "r²SCAN+rVV10", "program": "our DFT code", "energy_above_hull_meV_per_atom": 12, "magnetic_order": "none"}, "notes_on_the_results": {"notes": ["VASP then ran HSE06 on two of the defect's structures and on the perfect cell, with the atoms held. Those are the states that were stable in r²SCAN or might become so, and the hybrid hasn't tested any other charge. The valence-band top is the perfect cell's highest level, moved by r²SCAN's step from its k-point to the true top, and the gap of 0.9 eV is HSE06's by our DFT code. These values leave out spin–orbit coupling, which narrows the ground state's gap by 0.10 eV.", "As the Fermi level rises through the gap, the defect's charge goes from +1 to 0. (+1/0) is shallow: no deeper state of its electron was found, and a hydrogen-like model with a calculated band mass of 0.076 free-electron masses binds it by under 0.01 eV. No negative state was found to be stable in the gap.", "Counting from the valence-band top, the study from r²SCAN+rVV10's energies, in the same gap, has (+1/0) shallow, under 0.01 eV from the conduction-band bottom by a hydrogen-like model.", "At a charge of +1, it has 1 Se at 1.49 Å, and one Cd atom has moved 0.7 Å away from it.", "In HSE06 some of the charge is in a band at a charge of 0, so that state is left out.", "These further numbers aren't settled. A state at a charge of 0 isn't counted, since some of the charge is in a band. If it is counted, then by HSE06's own states, at +1 and 0, (+1/0) lies 0.87 eV inside the conduction band. The energy of so spread an electron depends on the cell. At its one k-point, the perfect crystal's lowest empty level lies 1.11 eV above the conduction-band bottom, and the electron gains up to 0.10 eV by exchange with itself.", "The remaining notes are on the crystal's structure and ground state.", "In r²SCAN+rVV10, a gap as narrow as this crystal's is often half the real one, or less."]}, "run_times": {"this_property": ["Our DFT code, r²SCAN single point, 2 runs (12 atoms): 16 s (3×3×3 k-mesh) and 46 s (5×5×5 k-mesh) on 4 vCPUs (AMD EPYC).", "Our DFT code, r²SCAN single point with band energies (12 atoms, 84 k-points, bands at 136 k-points): 34 s on 16 vCPUs (AMD EPYC).", "Our DFT code, r²SCAN single point with band energies, 2 runs (12 atoms): 28 s (63 k-points, bands at 4 k-points) and 34 s (84 k-points, bands at 5 k-points) on 4 vCPUs (AMD EPYC).", "Our DFT code, HSE06 single point (12 atoms, 60 k-points): 2.1 min on 32 vCPUs (AMD EPYC).", "Our DFT code, r²SCAN DFPT permittivity and Born charges with their ground state (12 atoms, 3×3×3 k-mesh): 4.6 min on 16 vCPUs (AMD EPYC).", "Our DFT code, r²SCAN DFPT Γ-point phonons with their ground state (12 atoms, 3×3×3 k-mesh): 34 min on 16 vCPUs (AMD EPYC).", "pydefect, finite-size charge corrections, 12 runs: 2 to 4 s each on 4 vCPUs, summing to 32 s.", "Its runs, timed or not, include those on the perfect crystal, and the semilocal search for the defect's structures."]}}